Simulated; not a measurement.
{"film": "amorphous In–Ga oxide (In:Ga = 1:1)", "defect": "one or two trapped holes", "series": "Trapped holes in amorphous In–Ga oxide (In:Ga = 1:1), from site to site", "method": "Plane-wave PAW DFT in our DFT code, at the one k-point (¼, ¼, ¼) and at the film's own fixed lattice. r²SCAN found the structures, with the middle of a smooth cutoff at 330 eV in the searches and then at 540 eV. HSE06, DD-PBE0 and HISS are single points at those structures, at 510 eV. DD-PBE0 has 1/ε∞ = 0.275 of exact exchange, by the film's calculated ε∞, and HISS is a double range-separated hybrid. An even number of electrons was relaxed without spin, and then tested for a lower magnetic state in r²SCAN, but not in the hybrids. \"HSE06, relaxed\" is no single point, but has each structure converged again in HSE06. At each charge DFT relaxed starting structures about the site. Where a first round of those gave a form of the wanted sort, with an even number of electrons, a learned potential proposed more. The lowest form of that sort was taken, which needn't be the lowest in the cell. Where hops were searched, it then settled, step by step, into any lower minimum that it reaches with its charge kept, either over less than 0.2 eV or, if that minimum is no hop away, by a way no higher than its lowest hop. The film wasn't annealed about it. No atom comes or goes, and charge 0 is the perfect film. At +2 two O are bonded, as a peroxide. The first starts lay within about 3.5 Å of the chosen O, and were followed wherever they relaxed to. At +1 one hole is trapped, within 4.2 Å of the chosen O, and may lie on other atoms. A single hole counts as trapped if two atoms have at least 0.45 of its spin in r²SCAN, by Hirshfeld's moments. r²SCAN tends to spread a hole, and to distort the film too little about it. It may find none where a hybrid would, and the hybrids' single points may bind one too weakly. That, or a missed form, would make the correlation energy U too low. So a hole was also relaxed in HSE06 directly, with the metals pushed back from one O near the defect, and the spin set there. It began from r²SCAN's lowest minimum, or from the form with no hole, and r²SCAN's starts may include its result. In \"HSE06, relaxed\", levels and comparisons between sites take the lower of the two forms, unless that hole went over 4.2 Å away. Where it's over 0.1 eV the lower, those comparisons leave out the other methods' values that involve this charge, as a film's means always do. They leave out those values in every method where HSE06's hole didn't stay at the defect, and r²SCAN's lies over 0.2 eV above one that spread or went elsewhere. A formation energy has the Fermi level at the same method's conduction edge and has Kumagai and Oba's correction for a charge's images. A level (q/q′) is the Fermi level at which those charges' lowest forms tie. Unless they say otherwise, levels are counted from the same method's conduction edge in the perfect cell, with its atoms at rest, so a positive one is in the band. The valence edge is that cell's highest filled level, and a level under it means that the holes would rather be in the band. Two charges' forms may lie at different places, and what is calculated from both then includes the energy of that move. The edges are from a 2×2×2 mesh through Γ. Electrons that spread over more than a quarter of the atoms are the band's, and give no value. Atoms' charges and spins, lengths and harmonic wavenumbers are r²SCAN's, the last with all but the defect's own atoms held. A free energy adds the ideal gases, those atoms' modes and an O₂'s spin states, less the chosen O's three modes for each O of the film that those atoms include or replace, and no other change in the film's vibrations or edges. To see whether the glass itself had relaxed, each of r²SCAN's forms was undone and relaxed, which can miss a gain. A form one hop away wasn't, and may include one. It's the end of a hop that was recorded, and others may end lower. In, Ga and Zn count as bonded to O, F or N within 2.65, 2.35 and 2.5 Å, and to Cl within 0.35 more. Two anions are bonded within 2.1 Å, or 2.3 with Cl. A metal's count of O leaves out an added O₂. Its bond to O is broken or made if it passes that length by 0.15 Å on both sides. Coordinates are in Å from the middle of the defect's anions, or from the O that has most of a lone hole, as are a form's distances to the chosen site and to other forms. The film's change leaves out any atom that is added or taken out, with its bonds.", "film's_making": "The film is modelled by 8 cubic, periodic and stoichiometric cells of 180 atoms, with no surface and no hydrogen of their own. A learned potential cooled each from a melt, at 10 K/ps from 1,900 to 700 K, at no pressure. r²SCAN relaxed the cells to zero pressure, though a cube keeps a shear stress of about 1 GPa, and aged them: it put a vacancy (neutral, and +2) or a proton at each O, or a hydride beside each metal atom, relaxed, undid that and relaxed again, and kept any form that was over 0.04 eV lower with no O–O or metal–metal bond. A wider search can still find lower ones. A sputtered or ALD film isn't made so, and its structure may differ.", "known_errors": "At 30 sites of ten such defects in three compositions, r²SCAN's search was repeated with up to twice the starts and other random shakes. Of their 55 forms, 51 kept their energy within 0.05 eV. The other four differed by 0.3 to 0.5 eV (20 to 35% of r²SCAN's mean gap), two each way, so a search can miss a lower form. In cells four times as large, relaxed again in r²SCAN at the lower cutoff and with no new search, 55 formation energies moved by 0.13 eV, and 39 levels by 0.12 (root mean squares; both about 9% of that gap). Those of charged added O, of two holes and of two trapped electrons moved by up to 0.5. One lone hole spread further there. At the same structures, 16 r²SCAN levels differed in VASP by 0.04 eV, and 47 formation energies by 0.08 (root mean squares; 3 and 6% of that gap). From each method's conduction edge, 27 two-electron levels of added O, and of N, F or Cl in an O's place, lay on average 0.60 eV higher in r²SCAN than in the RPA with G₀W₀'s edge, and 0.42 higher in HSE06 (20 and 14% of G₀W₀'s gap). DD-PBE0's and HISS's differed from the RPA's by 2 and 4% of it (root mean squares).", "lab_check": "No energy or level of this defect in an amorphous film was compared with a measurement, so those and their trends with composition are unchecked. We found no sound measured energy of a peroxide of In, Ga or Zn. In crystals, the enthalpies of making Li₂O₂, SrO₂ and BaO₂ from their metals' oxides and O₂ were compared with measured ones, at 298 K and with r²SCAN's harmonic modes. HSE06's were too high by 0.29 eV for each added O (a root mean square; 49% of their size), which misses our bar of 0.2 eV, DD-PBE0's by 49%, HISS's by 41% and r²SCAN's by 27%. HSE06's changes between metals were off by 17% of the measured changes, within our bar of 50%. In crystalline β-Ga₂O₃ a spin resonance is put down to a hole that traps itself on one O, though that is disputed. r²SCAN's search found none there, which is a miss. HSE06's direct relaxation was added after that, and so doesn't count, but traps one, with its level 0.14 eV (3% of the gap) over the valence edge. HSE06's gap of amorphous InGaZnO₄ is 21% under measured ones, and DD-PBE0's and HISS's are 8 to 9% over.", "cell": {"atoms": "In36 Ga36 O108", "side_Å": 13.23, "film's_density_g/cm³": 6.02}, "site": "cell 6, site 101, an O that was chosen for having the largest share of its cell's highest filled level in r²SCAN", "that_O_in_the_perfect_film": {"its_metals_(and_how_many_O_each_has)": "Ga at 1.91 Å (5 O), In at 2.04 Å (5 O), In at 2.13 Å (6 O)", "Bader_charge_e": -1.29, "electron's_potential_energy_over_the_mean_at_O_eV": 0.79, "atoms_within_3.5_Å_of_it_xyz": "O 0.00 0.00 0.00; Ga -0.17 -1.48 1.20; In -1.00 1.27 -1.23; In 1.09 1.35 1.24; O 1.41 -0.85 2.02; O 0.50 2.75 -0.50; O -1.60 -0.76 2.22; O -2.49 1.52 0.37; O -0.41 -2.94 0.09; Ga -2.91 -0.17 1.05; O 2.95 0.92 0.32; O -2.97 -1.24 -0.44; O -0.39 1.96 2.63; O -1.82 0.13 -2.77"}, "cell's_gap_eV": {"r²SCAN": 1.8, "HSE06": 2.84, "DD-PBE0": 3.78, "HISS": 3.79, "HSE06, relaxed": 2.9}, "calculated_static_permittivity_in_the_correction": 12.9, "charges": [{"charge": "+2", "starting_structures": "49, of which 2 shared their charge with a band, or had no bond to hold it", "it_is": "a peroxide ion", "bonds": ["O–O at 1.495 Å"], "its_anions": [{"atom": "O", "its_metals_(and_how_many_O_each_has)": "Ga at 2.07 Å (5 O), In at 2.19 Å (5 O)", "Bader_charge_e": -0.66}, {"atom": "O", "its_metals_(and_how_many_O_each_has)": "Ga at 1.96 Å (4 O), Ga at 2.11 Å (5 O)", "Bader_charge_e": -0.76}], "from_the_chosen_site_Å": 2.01, "film's_change": {"furthest_move": "O by 1.32 Å", "move_over_0.5_Å": "3 O", "bonds_broken": "1 In–O and 1 Ga–O", "bonds_made": "2 In–O"}, "atoms_within_3.5_Å_xyz": "O 0.73 0.17 0.01; O -0.73 -0.17 -0.01; Ga -1.08 -1.05 -1.73; Ga -1.21 0.91 1.74; Ga 1.47 -0.81 1.67; In 0.68 2.18 -0.85; O -0.09 1.04 -2.40; O -0.70 2.43 0.79; O 0.18 0.12 2.67; O 1.30 -2.29 0.54; O 0.14 -2.06 -2.64; O -2.10 -2.44 -0.97; In -2.60 -1.90 1.00", "its_own_atoms'_wavenumbers_cm⁻¹": [833, 526, 478, 310, 292, 222], "formation_energy_eV": {"r²SCAN": 3.54, "HSE06": 3.88, "DD-PBE0": 4.71, "HISS": 4.83, "HSE06, relaxed": 3.96}, "of_which_the_images'_correction_in_r²SCAN_eV": 0.43}, {"charge": "+1", "starting_structures": "11, of which 2 trapped their charge on other atoms", "atoms_with_at_least_0.1_of_the_hole's_spin": [{"atom": "O", "its_metals_(and_how_many_O_each_has)": "Ga at 2.09 Å (5 O), In at 2.15 Å (5 O), In at 2.26 Å (6 O)", "Bader_charge_e": -0.82, "spin": 0.76}], "from_the_chosen_site_Å": 0.14, "film's_change": {"furthest_move": "Ga by 0.25 Å"}, "atoms_within_3.5_Å_xyz": "O 0.00 0.00 0.00; Ga -0.02 -1.60 1.35; In -0.80 1.43 -1.39; In 1.26 1.40 1.26; O 1.54 -0.78 1.97; O -1.43 -0.66 2.15; O -2.20 1.52 0.29; O 0.73 2.67 -0.54; O -0.28 -2.92 0.08; Ga -2.77 -0.13 0.98; O -2.84 -1.21 -0.49; O 3.05 0.89 0.29; O -1.67 0.23 -2.81; O -0.23 2.01 2.60", "formation_energy_eV": {"r²SCAN": 1.79, "HSE06": 2.07, "DD-PBE0": 2.46, "HISS": 2.42, "HSE06, relaxed": 2.1}, "of_which_the_images'_correction_in_r²SCAN_eV": 0.11, "the_hole_as_it_relaxed_in_HSE06_directly,_with_that_method's_lengths_and_spins": {"atoms_with_at_least_0.1_of_the_hole's_spin": [{"atom": "O", "its_metals_(and_how_many_O_each_has)": "Ga at 2.14 Å (5 O), In at 2.17 Å (5 O), In at 2.29 Å (6 O)", "spin": 0.86}], "from_the_chosen_site_Å": 0.14, "from_the_other_charges'_forms_Å": {"+2": 1.9}, "film's_change": {"furthest_move": "Ga by 0.28 Å"}, "formation_energy_eV": {"HSE06, relaxed": 2.1}}}], "between_the_charges'_forms_in_r²SCAN_Å": {"+2 and +1": 1.9}, "levels_from_the_conduction_edge_eV": {"(+2/0)": {"r²SCAN": -1.77, "HSE06": -1.94, "DD-PBE0": -2.35, "HISS": -2.42, "HSE06, relaxed": -1.98}, "(+2/+1)": {"r²SCAN": -1.75, "HSE06": -1.81, "DD-PBE0": -2.25, "HISS": -2.41, "HSE06, relaxed": -1.86}, "(+1/0)": {"r²SCAN": -1.79, "HSE06": -2.07, "DD-PBE0": -2.46, "HISS": -2.42, "HSE06, relaxed": -2.1}}, "those_levels_over_the_valence_edge_eV": {"(+2/0)": {"r²SCAN": 0.03, "HSE06": 0.9, "DD-PBE0": 1.42, "HISS": 1.37, "HSE06, relaxed": 0.93}, "(+2/+1)": {"r²SCAN": 0.05, "HSE06": 1.03, "DD-PBE0": 1.53, "HISS": 1.38, "HSE06, relaxed": 1.05}, "(+1/0)": {"r²SCAN": 0.01, "HSE06": 0.76, "DD-PBE0": 1.32, "HISS": 1.36, "HSE06, relaxed": 0.8}}, "correlation_energy_U,_the_second_electron's_level_less_the_first's_eV": {"r²SCAN": -0.03, "HSE06": -0.27, "DD-PBE0": -0.21, "HISS": -0.02, "HSE06, relaxed": -0.24}, "note_on_the_runs": "A run of rough relaxations has up to four, with the time of all and the steps of the longest.", "run_times": ["rough r²SCAN relaxations of a search, in our DFT code, 26 runs (180 atoms): 100 to 1,608 s each on 4 vCPUs (AMD EPYC, Intel Xeon).", "relaxations with a learned potential, and not DFT (180 atoms): 7 s on one shared H100.", "r²SCAN relaxation and single point, in our DFT code, 3 runs (180 atoms): 279 to 1,112 s each on 8 vCPUs (AMD EPYC, Intel Xeon).", "single points in HSE06, DD-PBE0, HISS, with the search for lower states, in our DFT code, 2 runs (180 atoms): 43 to 130 s each on one H100.", "HSE06 relaxation and single point, in our DFT code, 3 runs (180 atoms): 30 to 68 s each on one H100.", "r²SCAN force constants by finite differences, in our DFT code, 2 runs (180 atoms): 343 to 545 s each on 8 vCPUs (AMD EPYC, Intel Xeon).", "rough r²SCAN relaxations of a search, in our DFT code (180 atoms): 53 s on 8 vCPUs (AMD EPYC).", "single points in HSE06, DD-PBE0, HISS, with the search for lower states, in our DFT code (180 atoms): 57 s on one H200.", "HSE06 relaxation and single point, in our DFT code (180 atoms): 28 s on one H200.", "single points in r²SCAN, HSE06, DD-PBE0, HISS, with the search for lower states, in our DFT code (180 atoms): 139 s on one H200.", "single points in HSE06, with the search for lower states, in our DFT code (180 atoms): 39 s on one H200."]}